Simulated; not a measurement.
{"material": "amorphous Zr₁O₁.₄₅N₀.₃₆ on GaN", "family": "amorphous insulators on GaN and silicon carbide", "design": {"channel": "GaN", "host": "Zr", "guest": "Zr", "share": 0.4, "nitrogen": 0.2}, "what": "one periodic stack of amorphous Zr₁O₁.₄₅N₀.₃₆ and GaN(0001), with two interfaces", "formula": "Ga120Zr38H18N136O61", "method": "Quenched from the melt with the learned potential PET-MAD, and partly relaxed in r²SCAN with the channel's inner planes held. The barriers use this stack's line-up, HSE06 edges for the channel, and dielectric-dependent PBE0 edges for the vibrating glass. The channel is two mirrored halves, whose backs are capped with hydrogen and face each other across a gap.", "check_against_measurements": {"summary": "Barriers for holes were compared with 18 photoemission values from three groups, mostly of simple oxides on GaN. A change of insulator within one group's values was 0.63 eV off, against 1.03 eV for predicting no change, but among the metal oxides alone it was hardly better than predicting no change. Barriers for electrons failed the same check (1.6 eV off, no better than no change), and oxynitrides, the interface's own dipole and the other properties are unchecked.", "properties": {"barrier for holes": {"bar": "missed, with an error in a change of 0.63 eV, where 0.5 was allowed and predicting no change gives 1.03", "least_change_taken_as_resolved": "0.65 eV"}}, "failed": {"barrier for electrons": "an error in a change of 1.63 eV, against a bar of 0.50 and 1.60 for predicting no change"}}, "known_limit": "Against 12 measured cases on GaN and SiC, ten of this method's conduction edges were within about 0.8 eV, as often high as low. MgO's was about 3 eV too low, and that of an oxide of Al and Ti 1.5 eV too high. So a change in the barrier for electrons between insulators was no better than predicting none.", "caveats": ["By our own rule, a cell is partly crystallised if its cations' strongest Bragg peak is over half a perfect crystal's. Glassy ones have 0.15 to 0.4 of it, and some lie between.", "The hybrid's gaps of these glasses can miss those of real films by about 2 eV either way. Silica's is 9.9 eV against a measured 8.9 (Afanas'ev and Stesmans, 2000), and MgO's barriers on GaN are 2.3 eV for holes and 0.1 for electrons, against a measured 1.2 and 2.8 (Supardan and colleagues, 2019)."], "against_photoemission": "This very pair wasn't compared. In the check's ZrO₂ on GaN, the insulator's conduction edge over the channel's valence edge is 0.32 eV below one group's measured value, and the barrier for holes is 0.75 eV above one group's measured value. Nitrogen moves the valence edge, and this design may miss by another amount.", "quench_ps": 13.8, "partly_crystallised": false, "strongest_bragg_peak_of_the_cations": 0.397, "barriers_ev": {"electrons": 1.596, "holes": -0.611}, "r2scan_gap_at_one_k_point_ev": 1.374, "largest_force_left_ev_angstrom": 0.087, "structure_from_learned_potential": {"lattice_angstrom": [[9.567, 5.524, 0.0], [-9.567, 5.524, 0.0], [0.0, 0.0, 45.616]], "sites_fractional": [["Ga", 0.9941, 0.5, 0.6147], ["Ga", 0.173, 0.8378, 0.6171], ["Ga", 0.0045, 0.0048, 0.6177], ["Ga", 0.1652, 0.3381, 0.6148], ["Ga", 0.3348, 0.6708, 0.6063], ["Ga", 0.3339, 0.1637, 0.6143], ["Ga", 0.5036, 0.5075, 0.6136], ["Ga", 0.6698, 0.8372, 0.6144], ["Ga", 0.5019, 0.0063, 0.6141], ["Ga", 0.6644, 0.3365, 0.6154], ["Ga", 0.835, 0.6699, 0.6165], ["Ga", 0.8341, 0.1675, 0.6166], ["N", 0.1647, 0.6665, 0.6012], ["N", 0.3347, 0.9987, 0.5994], ["N", 0.1683, 0.1718, 0.602], ["N", 0.3337, 0.5023, 0.6003], ["N", 0.5031, 0.8377, 0.6004], ["N", 0.499, 0.3376, 0.6006], ["N", 0.6703, 0.6722, 0.6007], ["N", 0.8371, 0.0027, 0.6017], ["N", 0.6702, 0.1719, 0.6016], ["N", 0.8313, 0.5031, 0.6008], ["N", 0.0038, 0.8371, 0.6024], ["N", 0.9968, 0.3346, 0.6011], ["Ga", 0.164, 0.667, 0.5574], ["Ga", 0.3331, 0.9994, 0.5576], ["Ga", 0.1665, 0.1664, 0.5587], ["Ga", 0.3332, 0.4981, 0.5568], ["Ga", 0.5027, 0.8361, 0.5569], ["Ga", 0.5001, 0.3334, 0.558], ["Ga", 0.6681, 0.6676, 0.558], ["Ga", 0.8351, 0.001, 0.5586], ["Ga", 0.6679, 0.1681, 0.5585], ["Ga", 0.8324, 0.5005, 0.5582], ["Ga", 0.0005, 0.8343, 0.5592], ["Ga", 0.9989, 0.333, 0.5583], ["N", 0.0, 0.5, 0.5441], ["N", 0.1667, 0.8333, 0.5441], ["N", 0.0, 0.0, 0.5441], ["N", 0.1667, 0.3333, 0.5441], ["N", 0.3333, 0.6667, 0.5441], ["N", 0.3333, 0.1667, 0.5441], ["N", 0.5, 0.5, 0.5441], ["N", 0.6667, 0.8333, 0.5441], ["N", 0.5, 0.0, 0.5441], ["N", 0.6667, 0.3333, 0.5441], ["N", 0.8333, 0.6667, 0.5441], ["N", 0.8333, 0.1667, 0.5441], ["Ga", 0.0, 0.5, 0.5012], ["Ga", 0.1667, 0.8333, 0.5012], ["Ga", 0.0, 0.0, 0.5012], ["Ga", 0.1667, 0.3333, 0.5012], ["Ga", 0.3333, 0.6667, 0.5012], ["Ga", 0.3333, 0.1667, 0.5012], ["Ga", 0.5, 0.5, 0.5012], ["Ga", 0.6667, 0.8333, 0.5012], ["Ga", 0.5, 0.0, 0.5012], ["Ga", 0.6667, 0.3333, 0.5012], ["Ga", 0.8333, 0.6667, 0.5012], ["Ga", 0.8333, 0.1667, 0.5012], ["N", 0.1667, 0.6667, 0.4872], ["N", 0.3333, 1.0, 0.4872], ["N", 0.1667, 0.1667, 0.4872], ["N", 0.3333, 0.5, 0.4872], ["N", 0.5, 0.8333, 0.4872], ["N", 0.5, 0.3333, 0.4872], ["N", 0.6667, 0.6667, 0.4872], ["N", 0.8333, 1.0, 0.4872], ["N", 0.6667, 0.1667, 0.4872], ["N", 0.8333, 0.5, 0.4872], ["N", 0.0, 0.8333, 0.4872], ["N", 1.0, 0.3333, 0.4872], ["Ga", 0.1667, 0.6667, 0.4443], ["Ga", 0.3333, 1.0, 0.4443], ["Ga", 0.1667, 0.1667, 0.4443], ["Ga", 0.3333, 0.5, 0.4443], ["Ga", 0.5, 0.8333, 0.4443], ["Ga", 0.5, 0.3333, 0.4443], ["Ga", 0.6667, 0.6667, 0.4443], ["Ga", 0.8333, 1.0, 0.4443], ["Ga", 0.6667, 0.1667, 0.4443], ["Ga", 0.8333, 0.5, 0.4443], ["Ga", 0.0, 0.8333, 0.4443], ["Ga", 1.0, 0.3333, 0.4443], ["N", 0.0, 0.5, 0.4302], ["N", 0.1667, 0.8333, 0.4302], ["N", 0.0, 0.0, 0.4302], ["N", 0.1667, 0.3333, 0.4302], ["N", 0.3333, 0.6667, 0.4302], ["N", 0.3333, 0.1667, 0.4302], ["N", 0.5, 0.5, 0.4302], ["N", 0.6667, 0.8333, 0.4302], ["N", 0.5, 0.0, 0.4302], ["N", 0.6667, 0.3333, 0.4302], ["N", 0.8333, 0.6667, 0.4302], ["N", 0.8333, 0.1667, 0.4302], ["Ga", 0.0, 0.5, 0.3873], ["Ga", 0.1667, 0.8333, 0.3873], ["Ga", 0.0, 0.0, 0.3873], ["Ga", 0.1667, 0.3333, 0.3873], ["Ga", 0.3333, 0.6667, 0.3873], ["Ga", 0.3333, 0.1667, 0.3873], ["Ga", 0.5, 0.5, 0.3873], ["Ga", 0.6667, 0.8333, 0.3873], ["Ga", 0.5, 0.0, 0.3873], ["Ga", 0.6667, 0.3333, 0.3873], ["Ga", 0.8333, 0.6667, 0.3873], ["Ga", 0.8333, 0.1667, 0.3873], ["N", 0.1667, 0.6667, 0.3733], ["N", 0.3333, 1.0, 0.3733], ["N", 0.1667, 0.1667, 0.3733], ["N", 0.3333, 0.5, 0.3733], ["N", 0.5, 0.8333, 0.3733], ["N", 0.5, 0.3333, 0.3733], ["N", 0.6667, 0.6667, 0.3733], ["N", 0.8333, 1.0, 0.3733], ["N", 0.6667, 0.1667, 0.3733], ["N", 0.8333, 0.5, 0.3733], ["N", 0.0, 0.8333, 0.3733], ["N", 1.0, 0.3333, 0.3733], ["H", 0.3333, 1.0, 0.3509], ["H", 0.1667, 0.1667, 0.3509], ["H", 0.3333, 0.5, 0.3509], ["H", 0.5, 0.8333, 0.3509], ["H", 0.6667, 0.6667, 0.3509], ["H", 0.6667, 0.1667, 0.3509], ["H", 0.8333, 0.5, 0.3509], ["H", 0.0, 0.8333, 0.3509], ["H", 1.0, 0.3333, 0.3509], ["Ga", 0.9997, 0.5072, 0.9981], ["Ga", 0.1663, 0.8334, 0.0085], ["Ga", 0.0107, 0.0069, 0.997], ["Ga", 0.1686, 0.3365, 0.0009], ["Ga", 0.3362, 0.67, 0.9995], ["Ga", 0.3351, 0.1727, 0.9998], ["Ga", 0.5015, 0.5002, 0.998], ["Ga", 0.6681, 0.8387, 0.9968], ["Ga", 0.4982, 0.0013, 0.9998], ["Ga", 0.6643, 0.3339, 0.0002], ["Ga", 0.8293, 0.6738, 0.0022], ["Ga", 0.8353, 0.1692, 0.0068], ["N", 0.1675, 0.6664, 0.0148], ["N", 0.3331, 0.0033, 0.0143], ["N", 0.1689, 0.17, 0.0146], ["N", 0.3362, 0.5039, 0.0133], ["N", 0.5035, 0.837, 0.0133], ["N", 0.4998, 0.335, 0.0149], ["N", 0.6617, 0.6721, 0.0136], ["N", 0.8384, 0.0016, 0.0125], ["N", 0.6664, 0.1663, 0.0144], ["N", 0.8324, 0.5044, 0.0132], ["N", 0.001, 0.8375, 0.015], ["N", 0.9995, 0.3408, 0.0137], ["Ga", 0.167, 0.6646, 0.0579], ["Ga", 0.3353, 0.0027, 0.0578], ["Ga", 0.167, 0.1666, 0.0568], ["Ga", 0.3348, 0.5007, 0.0564], ["Ga", 0.5011, 0.8335, 0.0563], ["Ga", 0.4997, 0.3341, 0.057], ["Ga", 0.6644, 0.6669, 0.0566], ["Ga", 0.8338, 0.9978, 0.0568], ["Ga", 0.6653, 0.1667, 0.0577], ["Ga", 0.8333, 0.5003, 0.0565], ["Ga", 0.9987, 0.8342, 0.0581], ["Ga", 0.0016, 0.3358, 0.0575], ["N", 0.0, 0.5, 0.071], ["N", 0.1667, 0.8333, 0.071], ["N", 0.0, 0.0, 0.071], ["N", 0.1667, 0.3333, 0.071], ["N", 0.3333, 0.6667, 0.071], ["N", 0.3333, 0.1667, 0.071], ["N", 0.5, 0.5, 0.071], ["N", 0.6667, 0.8333, 0.071], ["N", 0.5, 0.0, 0.071], ["N", 0.6667, 0.3333, 0.071], ["N", 0.8333, 0.6667, 0.071], ["N", 0.8333, 0.1667, 0.071], ["Ga", 0.0, 0.5, 0.1139], ["Ga", 0.1667, 0.8333, 0.1139], ["Ga", 0.0, 0.0, 0.1139], ["Ga", 0.1667, 0.3333, 0.1139], ["Ga", 0.3333, 0.6667, 0.1139], ["Ga", 0.3333, 0.1667, 0.1139], ["Ga", 0.5, 0.5, 0.1139], ["Ga", 0.6667, 0.8333, 0.1139], ["Ga", 0.5, 0.0, 0.1139], ["Ga", 0.6667, 0.3333, 0.1139], ["Ga", 0.8333, 0.6667, 0.1139], ["Ga", 0.8333, 0.1667, 0.1139], ["N", 0.1667, 0.6667, 0.1279], ["N", 0.3333, 1.0, 0.1279], ["N", 0.1667, 0.1667, 0.1279], ["N", 0.3333, 0.5, 0.1279], ["N", 0.5, 0.8333, 0.1279], ["N", 0.5, 0.3333, 0.1279], ["N", 0.6667, 0.6667, 0.1279], ["N", 0.8333, 1.0, 0.1279], ["N", 0.6667, 0.1667, 0.1279], ["N", 0.8333, 0.5, 0.1279], ["N", 0.0, 0.8333, 0.1279], ["N", 1.0, 0.3333, 0.1279], ["Ga", 0.1667, 0.6667, 0.1708], ["Ga", 0.3333, 1.0, 0.1708], ["Ga", 0.1667, 0.1667, 0.1708], ["Ga", 0.3333, 0.5, 0.1708], ["Ga", 0.5, 0.8333, 0.1708], ["Ga", 0.5, 0.3333, 0.1708], ["Ga", 0.6667, 0.6667, 0.1708], ["Ga", 0.8333, 1.0, 0.1708], ["Ga", 0.6667, 0.1667, 0.1708], ["Ga", 0.8333, 0.5, 0.1708], ["Ga", 0.0, 0.8333, 0.1708], ["Ga", 1.0, 0.3333, 0.1708], ["N", 0.0, 0.5, 0.1848], ["N", 0.1667, 0.8333, 0.1848], ["N", 0.0, 0.0, 0.1848], ["N", 0.1667, 0.3333, 0.1848], ["N", 0.3333, 0.6667, 0.1848], ["N", 0.3333, 0.1667, 0.1848], ["N", 0.5, 0.5, 0.1848], ["N", 0.6667, 0.8333, 0.1848], ["N", 0.5, 0.0, 0.1848], ["N", 0.6667, 0.3333, 0.1848], ["N", 0.8333, 0.6667, 0.1848], ["N", 0.8333, 0.1667, 0.1848], ["Ga", 0.0, 0.5, 0.2277], ["Ga", 0.1667, 0.8333, 0.2277], ["Ga", 0.0, 0.0, 0.2277], ["Ga", 0.1667, 0.3333, 0.2277], ["Ga", 0.3333, 0.6667, 0.2277], ["Ga", 0.3333, 0.1667, 0.2277], ["Ga", 0.5, 0.5, 0.2277], ["Ga", 0.6667, 0.8333, 0.2277], ["Ga", 0.5, 0.0, 0.2277], ["Ga", 0.6667, 0.3333, 0.2277], ["Ga", 0.8333, 0.6667, 0.2277], ["Ga", 0.8333, 0.1667, 0.2277], ["N", 0.1667, 0.6667, 0.2418], ["N", 0.3333, 1.0, 0.2418], ["N", 0.1667, 0.1667, 0.2418], ["N", 0.3333, 0.5, 0.2418], ["N", 0.5, 0.8333, 0.2418], ["N", 0.5, 0.3333, 0.2418], ["N", 0.6667, 0.6667, 0.2418], ["N", 0.8333, 1.0, 0.2418], ["N", 0.6667, 0.1667, 0.2418], ["N", 0.8333, 0.5, 0.2418], ["N", 0.0, 0.8333, 0.2418], ["N", 1.0, 0.3333, 0.2418], ["H", 0.3333, 1.0, 0.2641], ["H", 0.1667, 0.1667, 0.2641], ["H", 0.3333, 0.5, 0.2641], ["H", 0.5, 0.8333, 0.2641], ["H", 0.6667, 0.6667, 0.2641], ["H", 0.6667, 0.1667, 0.2641], ["H", 0.8333, 0.5, 0.2641], ["H", 0.0, 0.8333, 0.2641], ["H", 1.0, 0.3333, 0.2641], ["N", 0.0947, 0.3729, 0.7702], ["Zr", 0.9603, 0.8957, 0.7999], ["Zr", 0.2431, 0.153, 0.7266], ["N", 0.0942, 0.1133, 0.809], ["O", 0.7438, 0.4709, 0.9158], ["Zr", 0.1447, 0.5533, 0.7885], ["O", 0.6297, 0.5583, 0.755], ["N", 0.4067, 0.111, 0.8086], ["O", 0.8352, 0.9828, 0.7798], ["O", 0.3291, 0.6905, 0.9601], ["Zr", 0.0829, 0.7724, 0.746], ["O", 0.0379, 0.0986, 0.7244], ["Zr", 0.5767, 0.6004, 0.7921], ["O", 0.9869, 0.6643, 0.7074], ["O", 0.0134, 0.5572, 0.9587], ["O", 0.5215, 0.0028, 0.6544], ["N", 0.3113, 0.2153, 0.8519], ["O", 0.984, 0.5118, 0.6555], ["Zr", 0.32, 0.2323, 0.8042], ["N", 0.0269, 0.3685, 0.7053], ["N", 0.3174, 0.6467, 0.7081], ["O", 0.8894, 0.6118, 0.8584], ["O", 0.6323, 0.8232, 0.7152], ["O", 0.5123, 0.7256, 0.7763], ["N", 0.1108, 0.7779, 0.9222], ["Zr", 0.9207, 0.3581, 0.7442], ["O", 0.6328, 0.2537, 0.8446], ["Zr", 0.0282, 0.8438, 0.6793], ["O", 0.2163, 0.928, 0.8516], ["O", 0.3245, 0.3405, 0.9099], ["Zr", 0.5488, 0.9246, 0.9302], ["Zr", 0.5915, 0.3725, 0.7414], ["Zr", 0.4358, 0.7861, 0.7361], ["O", 0.3038, 0.5191, 0.8633], ["N", 0.3651, 0.1519, 0.654], ["O", 0.7658, 0.3806, 0.7213], ["O", 0.1501, 0.3682, 0.6544], ["O", 0.1207, 0.4456, 0.9127], ["Zr", 0.7511, 0.7539, 0.8608], ["O", 0.6307, 0.4985, 0.7003], ["O", 0.9013, 0.1203, 0.9218], ["O", 0.4526, 0.2142, 0.7104], ["Zr", 0.3799, 0.7381, 0.8601], ["N", 0.0396, 0.0072, 0.9567], ["Zr", 0.6729, 0.687, 0.6821], ["Zr", 0.7335, 0.4234, 0.8726], ["O", 0.2581, 0.2789, 0.6943], ["O", 0.5164, 0.479, 0.9588], ["O", 0.6453, 0.308, 0.9614], ["O", 0.7634, 0.9123, 0.8869], ["Zr", 0.4087, 0.4104, 0.8696], ["O", 0.4357, 0.439, 0.8165], ["O", 0.963, 0.8813, 0.8486], ["Zr", 0.0606, 0.7787, 0.8752], ["Zr", 0.8692, 0.9223, 0.9295], ["Zr", 0.4253, 0.1097, 0.8628], ["O", 0.0299, 0.42, 0.8228], ["O", 0.5662, 0.7661, 0.8452], ["Zr", 0.2058, 0.9981, 0.9324], ["O", 0.3596, 0.0481, 0.9044], ["O", 0.5032, 0.5242, 0.6543], ["O", 0.1573, 0.6534, 0.8767], ["Zr", 0.0177, 0.1984, 0.6851], ["O", 0.6363, 0.3363, 0.7804], ["N", 0.1942, 0.8435, 0.658], ["N", 0.7496, 0.7566, 0.813], ["N", 0.8069, 0.2183, 0.7757], ["O", 0.4953, 0.9633, 0.7103], ["O", 0.0202, 0.016, 0.659], ["O", 0.1156, 0.8432, 0.7928], ["O", 0.6836, 0.8778, 0.955], ["Zr", 0.8969, 0.632, 0.9358], ["O", 0.365, 0.2733, 0.7595], ["Zr", 0.822, 0.4963, 0.6819], ["O", 0.4772, 0.9926, 0.9602], ["O", 0.3441, 0.1678, 0.9591], ["Zr", 0.84, 0.9415, 0.7353], ["Zr", 0.6575, 0.9062, 0.8091], ["O", 0.8189, 0.0913, 0.7114], ["Zr", 0.1977, 0.643, 0.9273], ["N", 0.7741, 0.0888, 0.8317], ["Zr", 0.6352, 0.1812, 0.803], ["Zr", 0.0787, 0.434, 0.8665], ["Zr", 0.3615, 0.0014, 0.6812], ["Zr", 0.6581, 0.9863, 0.6827], ["O", 0.8296, 0.7196, 0.9629], ["O", 0.8359, 0.1434, 0.6572], ["O", 0.0947, 0.0337, 0.9013], ["Zr", 0.4542, 0.3344, 0.6744], ["O", 0.8532, 0.8246, 0.7033], ["O", 0.3991, 0.7698, 0.9053], ["N", 0.831, 0.6732, 0.6585], ["O", 0.6203, 0.5492, 0.8674], ["O", 0.8737, 0.7622, 0.9033], ["O", 0.944, 0.8402, 0.7562], ["Zr", 0.319, 0.8996, 0.8066], ["Zr", 0.1029, 0.0936, 0.8571], ["O", 0.4503, 0.9393, 0.8467], ["O", 0.8689, 0.3445, 0.8783], ["Zr", 0.5167, 0.3311, 0.9354], ["O", 0.5257, 0.306, 0.8886], ["N", 0.1912, 0.9455, 0.7155], ["Zr", 0.8087, 0.1248, 0.8779], ["N", 0.04, 0.2301, 0.8706], ["O", 0.9987, 0.5591, 0.763], ["O", 0.6336, 0.0737, 0.9012], ["O", 0.146, 0.327, 0.9622], ["O", 0.2683, 0.7719, 0.7634], ["Zr", 0.959, 0.2178, 0.8009], ["O", 0.6558, 0.8335, 0.6556], ["Zr", 0.1563, 0.5256, 0.6811], ["O", 0.5297, 0.9689, 0.7894], ["O", 0.2739, 0.697, 0.8208], ["O", 0.6602, 0.3573, 0.6558], ["Zr", 0.1171, 0.2599, 0.9229]]}, "structure_after_r2scan": {"lattice_angstrom": [[9.567, 5.524, 0.0], [-9.567, 5.524, 0.0], [0.0, 0.0, 45.616]], "sites_fractional": [["Ga", 0.9923, 0.495, 0.6149], ["Ga", 0.1711, 0.8333, 0.6171], ["Ga", 0.0022, 0.9994, 0.6178], ["Ga", 0.1634, 0.3342, 0.6154], ["Ga", 0.3335, 0.6675, 0.6073], ["Ga", 0.3326, 0.1587, 0.615], ["Ga", 0.5015, 0.5019, 0.614], ["Ga", 0.668, 0.832, 0.6149], ["Ga", 0.5006, 0.0018, 0.6146], ["Ga", 0.6631, 0.332, 0.6155], ["Ga", 0.8328, 0.6643, 0.6171], ["Ga", 0.8324, 0.1624, 0.6171], ["N", 0.163, 0.662, 0.6011], ["N", 0.3338, 0.9945, 0.5995], ["N", 0.1667, 0.1677, 0.6022], ["N", 0.3321, 0.4989, 0.6006], ["N", 0.502, 0.8338, 0.6006], ["N", 0.4975, 0.3329, 0.6006], ["N", 0.6681, 0.6672, 0.6008], ["N", 0.8349, 0.9978, 0.6018], ["N", 0.6688, 0.1674, 0.6017], ["N", 0.8299, 0.4987, 0.6007], ["N", 0.0018, 0.8327, 0.6023], ["N", 0.9954, 0.33, 0.6012], ["Ga", 0.164, 0.6666, 0.5577], ["Ga", 0.3331, 0.9991, 0.5578], ["Ga", 0.1663, 0.1661, 0.5591], ["Ga", 0.333, 0.4978, 0.5573], ["Ga", 0.5024, 0.8356, 0.5573], ["Ga", 0.4998, 0.3327, 0.5583], ["Ga", 0.6679, 0.6671, 0.5583], ["Ga", 0.8347, 0.0004, 0.5589], ["Ga", 0.6679, 0.1676, 0.5588], ["Ga", 0.8323, 0.5002, 0.5584], ["Ga", 1.0, 0.8335, 0.5595], ["Ga", 0.9986, 0.3324, 0.5586], ["N", 0.0, 0.5, 0.5441], ["N", 0.1667, 0.8333, 0.5441], ["N", 0.0, 0.0, 0.5441], ["N", 0.1667, 0.3333, 0.5441], ["N", 0.3333, 0.6667, 0.5441], ["N", 0.3333, 0.1667, 0.5441], ["N", 0.5, 0.5, 0.5441], ["N", 0.6667, 0.8333, 0.5441], ["N", 0.5, 0.0, 0.5441], ["N", 0.6667, 0.3333, 0.5441], ["N", 0.8333, 0.6667, 0.5441], ["N", 0.8333, 0.1667, 0.5441], ["Ga", 0.0, 0.5, 0.5012], ["Ga", 0.1667, 0.8333, 0.5012], ["Ga", 0.0, 0.0, 0.5012], ["Ga", 0.1667, 0.3333, 0.5012], ["Ga", 0.3333, 0.6667, 0.5012], ["Ga", 0.3333, 0.1667, 0.5012], ["Ga", 0.5, 0.5, 0.5012], ["Ga", 0.6667, 0.8333, 0.5012], ["Ga", 0.5, 0.0, 0.5012], ["Ga", 0.6667, 0.3333, 0.5012], ["Ga", 0.8333, 0.6667, 0.5012], ["Ga", 0.8333, 0.1667, 0.5012], ["N", 0.1667, 0.6667, 0.4872], ["N", 0.3333, 1.0, 0.4872], ["N", 0.1667, 0.1667, 0.4872], ["N", 0.3333, 0.5, 0.4872], ["N", 0.5, 0.8333, 0.4872], ["N", 0.5, 0.3333, 0.4872], ["N", 0.6667, 0.6667, 0.4872], ["N", 0.8333, 1.0, 0.4872], ["N", 0.6667, 0.1667, 0.4872], ["N", 0.8333, 0.5, 0.4872], ["N", 0.0, 0.8333, 0.4872], ["N", 1.0, 0.3333, 0.4872], ["Ga", 0.1667, 0.6667, 0.4443], ["Ga", 0.3333, 1.0, 0.4443], ["Ga", 0.1667, 0.1667, 0.4443], ["Ga", 0.3333, 0.5, 0.4443], ["Ga", 0.5, 0.8333, 0.4443], ["Ga", 0.5, 0.3333, 0.4443], ["Ga", 0.6667, 0.6667, 0.4443], ["Ga", 0.8333, 1.0, 0.4443], ["Ga", 0.6667, 0.1667, 0.4443], ["Ga", 0.8333, 0.5, 0.4443], ["Ga", 0.0, 0.8333, 0.4443], ["Ga", 1.0, 0.3333, 0.4443], ["N", 0.0, 0.5, 0.4302], ["N", 0.1667, 0.8333, 0.4302], ["N", 0.0, 0.0, 0.4302], ["N", 0.1667, 0.3333, 0.4302], ["N", 0.3333, 0.6667, 0.4302], ["N", 0.3333, 0.1667, 0.4302], ["N", 0.5, 0.5, 0.4302], ["N", 0.6667, 0.8333, 0.4302], ["N", 0.5, 0.0, 0.4302], ["N", 0.6667, 0.3333, 0.4302], ["N", 0.8333, 0.6667, 0.4302], ["N", 0.8333, 0.1667, 0.4302], ["Ga", 0.0, 0.5, 0.3873], ["Ga", 0.1667, 0.8333, 0.3873], ["Ga", 0.0, 0.0, 0.3873], ["Ga", 0.1667, 0.3333, 0.3873], ["Ga", 0.3333, 0.6667, 0.3873], ["Ga", 0.3333, 0.1667, 0.3873], ["Ga", 0.5, 0.5, 0.3873], ["Ga", 0.6667, 0.8333, 0.3873], ["Ga", 0.5, 0.0, 0.3873], ["Ga", 0.6667, 0.3333, 0.3873], ["Ga", 0.8333, 0.6667, 0.3873], ["Ga", 0.8333, 0.1667, 0.3873], ["N", 0.1667, 0.6667, 0.3733], ["N", 0.3333, 1.0, 0.3733], ["N", 0.1667, 0.1667, 0.3733], ["N", 0.3333, 0.5, 0.3733], ["N", 0.5, 0.8333, 0.3733], ["N", 0.5, 0.3333, 0.3733], ["N", 0.6667, 0.6667, 0.3733], ["N", 0.8333, 1.0, 0.3733], ["N", 0.6667, 0.1667, 0.3733], ["N", 0.8333, 0.5, 0.3733], ["N", 0.0, 0.8333, 0.3733], ["N", 1.0, 0.3333, 0.3733], ["H", 0.3333, 1.0, 0.3509], ["H", 0.1667, 0.1667, 0.3509], ["H", 0.3333, 0.5, 0.3509], ["H", 0.5, 0.8333, 0.3509], ["H", 0.6667, 0.6667, 0.3509], ["H", 0.6667, 0.1667, 0.3509], ["H", 0.8333, 0.5, 0.3509], ["H", 0.0, 0.8333, 0.3509], ["H", 1.0, 0.3333, 0.3509], ["Ga", 0.9989, 0.503, 0.9984], ["Ga", 0.1657, 0.8321, 0.0076], ["Ga", 0.012, 0.0056, 0.9956], ["Ga", 0.1685, 0.3342, 0.0008], ["Ga", 0.336, 0.669, 0.9988], ["Ga", 0.3351, 0.1689, 0.9988], ["Ga", 0.5008, 0.4975, 0.9972], ["Ga", 0.6675, 0.8356, 0.9966], ["Ga", 0.4986, 0.9993, 0.9998], ["Ga", 0.664, 0.332, 0.0006], ["Ga", 0.8297, 0.672, 0.0018], ["Ga", 0.8353, 0.1676, 0.006], ["N", 0.1672, 0.6652, 0.0145], ["N", 0.3333, 0.001, 0.0145], ["N", 0.1698, 0.1677, 0.0142], ["N", 0.3362, 0.5027, 0.013], ["N", 0.5036, 0.8349, 0.0135], ["N", 0.4984, 0.3326, 0.0148], ["N", 0.6615, 0.6692, 0.0135], ["N", 0.8385, 0.0002, 0.012], ["N", 0.6666, 0.1645, 0.0146], ["N", 0.8327, 0.5031, 0.0135], ["N", 0.0005, 0.8362, 0.0149], ["N", 0.9995, 0.3381, 0.0142], ["Ga", 0.1671, 0.6647, 0.0575], ["Ga", 0.335, 0.0024, 0.0575], ["Ga", 0.1672, 0.1662, 0.0563], ["Ga", 0.335, 0.5006, 0.0559], ["Ga", 0.501, 0.8332, 0.0561], ["Ga", 0.4991, 0.3338, 0.0566], ["Ga", 0.6642, 0.6665, 0.0562], ["Ga", 0.8339, 0.9977, 0.0562], ["Ga", 0.6655, 0.1665, 0.0575], ["Ga", 0.8333, 0.5003, 0.0564], ["Ga", 0.9986, 0.8342, 0.0576], ["Ga", 0.0013, 0.3353, 0.0573], ["N", 0.0, 0.5, 0.071], ["N", 0.1667, 0.8333, 0.071], ["N", 0.0, 0.0, 0.071], ["N", 0.1667, 0.3333, 0.071], ["N", 0.3333, 0.6667, 0.071], ["N", 0.3333, 0.1667, 0.071], ["N", 0.5, 0.5, 0.071], ["N", 0.6667, 0.8333, 0.071], ["N", 0.5, 0.0, 0.071], ["N", 0.6667, 0.3333, 0.071], ["N", 0.8333, 0.6667, 0.071], ["N", 0.8333, 0.1667, 0.071], ["Ga", 0.0, 0.5, 0.1139], ["Ga", 0.1667, 0.8333, 0.1139], ["Ga", 0.0, 0.0, 0.1139], ["Ga", 0.1667, 0.3333, 0.1139], ["Ga", 0.3333, 0.6667, 0.1139], ["Ga", 0.3333, 0.1667, 0.1139], ["Ga", 0.5, 0.5, 0.1139], ["Ga", 0.6667, 0.8333, 0.1139], ["Ga", 0.5, 0.0, 0.1139], ["Ga", 0.6667, 0.3333, 0.1139], ["Ga", 0.8333, 0.6667, 0.1139], ["Ga", 0.8333, 0.1667, 0.1139], ["N", 0.1667, 0.6667, 0.1279], ["N", 0.3333, 1.0, 0.1279], ["N", 0.1667, 0.1667, 0.1279], ["N", 0.3333, 0.5, 0.1279], ["N", 0.5, 0.8333, 0.1279], ["N", 0.5, 0.3333, 0.1279], ["N", 0.6667, 0.6667, 0.1279], ["N", 0.8333, 1.0, 0.1279], ["N", 0.6667, 0.1667, 0.1279], ["N", 0.8333, 0.5, 0.1279], ["N", 0.0, 0.8333, 0.1279], ["N", 1.0, 0.3333, 0.1279], ["Ga", 0.1667, 0.6667, 0.1708], ["Ga", 0.3333, 1.0, 0.1708], ["Ga", 0.1667, 0.1667, 0.1708], ["Ga", 0.3333, 0.5, 0.1708], ["Ga", 0.5, 0.8333, 0.1708], ["Ga", 0.5, 0.3333, 0.1708], ["Ga", 0.6667, 0.6667, 0.1708], ["Ga", 0.8333, 1.0, 0.1708], ["Ga", 0.6667, 0.1667, 0.1708], ["Ga", 0.8333, 0.5, 0.1708], ["Ga", 0.0, 0.8333, 0.1708], ["Ga", 1.0, 0.3333, 0.1708], ["N", 0.0, 0.5, 0.1848], ["N", 0.1667, 0.8333, 0.1848], ["N", 0.0, 0.0, 0.1848], ["N", 0.1667, 0.3333, 0.1848], ["N", 0.3333, 0.6667, 0.1848], ["N", 0.3333, 0.1667, 0.1848], ["N", 0.5, 0.5, 0.1848], ["N", 0.6667, 0.8333, 0.1848], ["N", 0.5, 0.0, 0.1848], ["N", 0.6667, 0.3333, 0.1848], ["N", 0.8333, 0.6667, 0.1848], ["N", 0.8333, 0.1667, 0.1848], ["Ga", 0.0, 0.5, 0.2277], ["Ga", 0.1667, 0.8333, 0.2277], ["Ga", 0.0, 0.0, 0.2277], ["Ga", 0.1667, 0.3333, 0.2277], ["Ga", 0.3333, 0.6667, 0.2277], ["Ga", 0.3333, 0.1667, 0.2277], ["Ga", 0.5, 0.5, 0.2277], ["Ga", 0.6667, 0.8333, 0.2277], ["Ga", 0.5, 0.0, 0.2277], ["Ga", 0.6667, 0.3333, 0.2277], ["Ga", 0.8333, 0.6667, 0.2277], ["Ga", 0.8333, 0.1667, 0.2277], ["N", 0.1667, 0.6667, 0.2418], ["N", 0.3333, 1.0, 0.2418], ["N", 0.1667, 0.1667, 0.2418], ["N", 0.3333, 0.5, 0.2418], ["N", 0.5, 0.8333, 0.2418], ["N", 0.5, 0.3333, 0.2418], ["N", 0.6667, 0.6667, 0.2418], ["N", 0.8333, 1.0, 0.2418], ["N", 0.6667, 0.1667, 0.2418], ["N", 0.8333, 0.5, 0.2418], ["N", 0.0, 0.8333, 0.2418], ["N", 1.0, 0.3333, 0.2418], ["H", 0.3333, 1.0, 0.2641], ["H", 0.1667, 0.1667, 0.2641], ["H", 0.3333, 0.5, 0.2641], ["H", 0.5, 0.8333, 0.2641], ["H", 0.6667, 0.6667, 0.2641], ["H", 0.6667, 0.1667, 0.2641], ["H", 0.8333, 0.5, 0.2641], ["H", 0.0, 0.8333, 0.2641], ["H", 1.0, 0.3333, 0.2641], ["N", 0.0874, 0.3501, 0.7703], ["Zr", 0.9526, 0.868, 0.7997], ["Zr", 0.238, 0.1367, 0.727], ["N", 0.0866, 0.0874, 0.8089], ["O", 0.7348, 0.4498, 0.9153], ["Zr", 0.1337, 0.5292, 0.7887], ["O", 0.6261, 0.537, 0.7562], ["N", 0.3992, 0.084, 0.8078], ["O", 0.828, 0.9573, 0.7803], ["O", 0.3326, 0.6895, 0.9594], ["Zr", 0.08, 0.7516, 0.7457], ["O", 0.0331, 0.0797, 0.7238], ["Zr", 0.5651, 0.5745, 0.7928], ["O", 0.9873, 0.6464, 0.7065], ["O", 0.0073, 0.5365, 0.9587], ["O", 0.5187, 0.9907, 0.6545], ["N", 0.3016, 0.1841, 0.8522], ["O", 0.9763, 0.4977, 0.6552], ["Zr", 0.3111, 0.2047, 0.8044], ["N", 0.0232, 0.3545, 0.7059], ["N", 0.3128, 0.6405, 0.7075], ["O", 0.8798, 0.5899, 0.8598], ["O", 0.6288, 0.8078, 0.7151], ["O", 0.5041, 0.7004, 0.7759], ["N", 0.1028, 0.7562, 0.9235], ["Zr", 0.9102, 0.3346, 0.7445], ["O", 0.6228, 0.2264, 0.8446], ["Zr", 0.024, 0.8314, 0.6795], ["O", 0.2125, 0.8953, 0.8504], ["O", 0.3134, 0.3099, 0.9102], ["Zr", 0.5332, 0.8986, 0.9312], ["Zr", 0.5864, 0.353, 0.7419], ["Zr", 0.4327, 0.7715, 0.7368], ["O", 0.2956, 0.4942, 0.8641], ["N", 0.3628, 0.1403, 0.6542], ["O", 0.7589, 0.3616, 0.7208], ["O", 0.1477, 0.3608, 0.655], ["O", 0.1112, 0.4237, 0.913], ["Zr", 0.7457, 0.7247, 0.8607], ["O", 0.6254, 0.4837, 0.7006], ["O", 0.898, 0.0975, 0.9217], ["O", 0.4455, 0.1963, 0.7103], ["Zr", 0.3736, 0.7128, 0.86], ["N", 0.0413, 0.9987, 0.9555], ["Zr", 0.6669, 0.6732, 0.6828], ["Zr", 0.7235, 0.3963, 0.8725], ["O", 0.2524, 0.2642, 0.6948], ["O", 0.51, 0.4708, 0.9581], ["O", 0.6481, 0.3088, 0.962], ["O", 0.7674, 0.8911, 0.8863], ["Zr", 0.3979, 0.3822, 0.8689], ["O", 0.4237, 0.4109, 0.8176], ["O", 0.9572, 0.8546, 0.8481], ["Zr", 0.0545, 0.7601, 0.8757], ["Zr", 0.8632, 0.8985, 0.9289], ["Zr", 0.4188, 0.0808, 0.8628], ["O", 0.0205, 0.3949, 0.823], ["O", 0.561, 0.7399, 0.846], ["Zr", 0.2042, 0.9791, 0.9314], ["O", 0.3539, 0.0101, 0.9041], ["O", 0.4993, 0.5107, 0.6544], ["O", 0.1487, 0.6302, 0.8777], ["Zr", 0.0142, 0.1855, 0.6857], ["O", 0.6317, 0.3105, 0.78], ["N", 0.1896, 0.8317, 0.6578], ["N", 0.7414, 0.7294, 0.8131], ["N", 0.7996, 0.1916, 0.7757], ["O", 0.4943, 0.9514, 0.7108], ["O", 0.0161, 0.004, 0.6587], ["O", 0.1038, 0.8103, 0.7931], ["O", 0.6782, 0.8627, 0.9551], ["Zr", 0.8873, 0.6079, 0.9361], ["O", 0.3605, 0.2544, 0.7599], ["Zr", 0.8167, 0.482, 0.6824], ["O", 0.4776, 0.9863, 0.9606], ["O", 0.3456, 0.1542, 0.9586], ["Zr", 0.8366, 0.9239, 0.7358], ["Zr", 0.6493, 0.8807, 0.81], ["O", 0.8169, 0.0761, 0.7116], ["Zr", 0.1914, 0.6233, 0.9267], ["N", 0.7679, 0.065, 0.8318], ["Zr", 0.6267, 0.1536, 0.8028], ["Zr", 0.0706, 0.4113, 0.8666], ["Zr", 0.3578, 0.9869, 0.6816], ["Zr", 0.6546, 0.9736, 0.6833], ["O", 0.8278, 0.7073, 0.9624], ["O", 0.8328, 0.1324, 0.6572], ["O", 0.0851, 0.9907, 0.8994], ["Zr", 0.4476, 0.3215, 0.6752], ["O", 0.8481, 0.804, 0.7042], ["O", 0.3905, 0.7439, 0.9051], ["N", 0.8275, 0.6623, 0.6586], ["O", 0.6094, 0.5198, 0.8672], ["O", 0.8627, 0.734, 0.9039], ["O", 0.9457, 0.8256, 0.7556], ["Zr", 0.3083, 0.8724, 0.8068], ["Zr", 0.092, 0.069, 0.8567], ["O", 0.4492, 0.9149, 0.8462], ["O", 0.86, 0.3186, 0.8781], ["Zr", 0.5133, 0.3206, 0.9353], ["O", 0.516, 0.2769, 0.8894], ["N", 0.1863, 0.929, 0.7151], ["Zr", 0.8016, 0.0998, 0.8778], ["N", 0.0359, 0.2081, 0.8712], ["O", 0.9905, 0.5367, 0.7625], ["O", 0.6269, 0.0425, 0.9017], ["O", 0.1405, 0.3171, 0.9626], ["O", 0.2631, 0.7522, 0.7635], ["Zr", 0.9532, 0.195, 0.8006], ["O", 0.6527, 0.8208, 0.6558], ["Zr", 0.1473, 0.5149, 0.6821], ["O", 0.5237, 0.9429, 0.7892], ["O", 0.2679, 0.6697, 0.821], ["O", 0.6574, 0.3463, 0.6556], ["Zr", 0.1094, 0.2414, 0.9237]]}, "definitions": "The barrier for holes is the channel's valence edge less the insulator's, and that for electrons is the insulator's conduction edge less the channel's. By our own rule, the glass's valence edge passes over one filled level for every 20 anions, which in oxides usually puts it 0.2 to 0.7 eV under the highest, and with nitrogen can put it further. Its conduction edge passes over up to as many empty levels that are spread over fewer than ten atoms.", "run_times": ["r²SCAN and HSE06 on the channel's crystal (4 atoms): 11 s on 16 vCPUs (Intel Xeon).", "melt, quench and vibrations of the glass with PET-MAD, 6 runs (101 atoms): 2,112 to 2,162 s each on 4 vCPUs (AMD EPYC).", "r²SCAN relaxation of the glass in the DFT code, 6 runs (101 atoms): 88 to 740 s each on 16 vCPUs (AMD EPYC).", "levels of the glass in the DFT code, once with HSE06 and twice with dielectric-dependent PBE0, 6 runs (101 atoms): 194 to 850 s each on 16 vCPUs (AMD EPYC, Intel Xeon).", "melt and quench of the insulator on the channel with PET-MAD, 10 runs (283 atoms): 1,457 to 4,417 s each on 16 vCPUs (AMD EPYC).", "r²SCAN relaxation of the stack in the DFT code, 10 runs (373 atoms): 389 to 956 s each on 16 vCPUs (AMD EPYC, Intel Xeon)."]}